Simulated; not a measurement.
{"formula": "K2BaGeSe4", "space_group": "I-42m", "property": "spin–orbit splittings at the band edges", "method": {"name": "r²SCAN with spin–orbit coupling", "program": "dft", "known_error": "In our tests on 11 semiconductors with no atom heavier than tellurium, r²SCAN's split-off energies were typically 5% under the measured ones (in Carrier and Wei, arXiv:cond-mat/0403409), while its gaps are usually too narrow, and its spin splittings have had only one test against measurement (Sakano et al., arXiv:1205.3005)."}, "notes": ["The bands, and so the gap, were made self-consistent with spin–orbit coupling, with no atom moved.", "Coordinates of k are in the reciprocal axes of the conventional cell.", "The remaining notes are on the crystal's structure and ground state.", "The gap in r²SCAN+rVV10 is typically 20 to 30% too narrow, by our tests."], "values": {"r²SCAN_gap_without_the_coupling_eV": 2.1, "r²SCAN_gap_with_the_coupling_eV": 2.08, "valence_top_at": "zone-boundary point k = (1, 0, 0)", "conduction_bottom_at": "zone-boundary point k = (1, 0, 0)", "valence_split_off_energy_eV": 0.18, "valence_spin_splitting_meV": 0, "valence_spin_splitting_coefficient_α_eV_Å": 0.1, "conduction_spin_splitting_meV": 0, "conduction_spin_splitting_coefficient_α_eV_Å": "under 0.05"}, "structure": {"cell": {"a": 7.823, "c": 7.757}, "sites": [["K", "4c", 0, 0.5, 0], ["Ba", "2a", 0, 0, 0], ["Ge", "2b", 0, 0, 0.5], ["Se", "8i", 0.1777, 0.1777, 0.3237]], "relaxed_in": "r²SCAN+rVV10", "starting_structure": "a calculated one, made by putting other elements into a structure from the Materials Project or the Crystallography Open Database and relaxing it with the learned potential PET-OMat"}, "ground_state": {"method": "r²SCAN+rVV10", "program": "dft", "energy_above_hull_meV_per_atom": 28, "magnetic_order": "none"}, "notes_on_the_results": {"notes": ["Without the coupling, the valence edge at the zone-boundary point k = (1, 0, 0) has three levels within 237 meV. With it, the second pair of levels there lies 205 meV lower than the first, and the third 342 meV lower. That fits one threefold level which the crystal field has split, with a split-off energy of 176 meV, though the levels' orbitals weren't examined.", "Without the coupling, the conduction edge isn't a threefold level that lies clear of the other bands, so it gets no split-off energy.", "Spins at the valence edge: the band's two branches lie within 1 meV of each other. Near the zone-boundary point k = (1, 0, 0) they part by 2αk, with a linear coefficient α of 0.10 eV Å across [0 0 1] and next to nothing along it. The spins turn the opposite way to k as k goes round the point, in Dresselhaus's pattern. Their component along any one axis makes up at most 50% of their squared length, with each direction of k weighted by its splitting squared. Rashba's pattern makes up 0% of the spins' squared length, with the same weights.", "Spins at the conduction edge: the band's two branches lie within 1 meV of each other. Near the zone-boundary point k = (1, 0, 0) they have no splitting that is linear in k, or one with a coefficient under 0.05 eV Å. The fit gives about 0.026, which is too small to be resolved here."]}, "run_times": {"this_property": ["r²SCAN single point, 2 runs (8 atoms): 9 s (32 k-points) and 20 s (192 k-points) on 4 vCPUs (Intel Xeon).", "r²SCAN single point with band energies, 2 runs (8 atoms, 32 k-points): 9 s (bands at 3 k-points) and 17 s (bands at 34 k-points) on 4 vCPUs (Intel Xeon).", "r²SCAN+SOC single point with band energies (8 atoms, 32 k-points, with a search for the band edges over many further k-points): 35 s on 16 vCPUs (Intel Xeon).", "Together these used 13 vCPU-minutes."]}}